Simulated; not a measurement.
{"formula": "PbMgF6", "space_group": "R-3", "property": "spin–orbit splittings at the band edges", "method": {"name": "r²SCAN with spin–orbit coupling", "program": "dft", "known_error": "In our tests on 11 semiconductors with no atom heavier than tellurium, r²SCAN's split-off energies were typically 5% under the measured ones (in Carrier and Wei, arXiv:cond-mat/0403409), while its gaps are usually too narrow, and its spin splittings have had only one test against measurement (Sakano et al., arXiv:1205.3005)."}, "notes": ["The bands, and so the gap, were made self-consistent with spin–orbit coupling, with no atom moved.", "The crystal has an inversion, which with time reversal keeps every level twofold, so no band's spins are split.", "Coordinates of k are in the reciprocal axes of the conventional cell.", "The remaining notes are on the crystal's structure and ground state.", "The gap of a halide in r²SCAN is typically 25 to 35% too narrow, by our tests."], "caution": "The crystal's structure or ground state is in some doubt; see the notes after the results.", "structure": {"cell": {"a": 5.185, "c": 14.162}, "sites": [["Pb", "3a", 0, 0, 0], ["Mg", "3b", 0, 0, 0.5], ["F", "18f", 0.0093, 0.3714, 0.2482]], "relaxed_in": "r²SCAN", "starting_structure": "a measured one from the Crystallography Open Database"}, "values": {"r²SCAN_gap_without_the_coupling_eV": 4.05, "r²SCAN_gap_with_the_coupling_eV": 4.07, "valence_top_at": "near k = (0.28, −0.12, 0.23)", "conduction_bottom_at": "Γ", "valence_spin_splitting_meV": 0, "valence_spin_splitting_coefficient_α_eV_Å": 0, "conduction_spin_splitting_meV": 0, "conduction_spin_splitting_coefficient_α_eV_Å": 0}, "ground_state": {"method": "r²SCAN", "program": "dft", "energy_above_hull_meV_per_atom": 0, "magnetic_order": "none"}, "notes_on_the_results": {"notes": ["Without the coupling, neither edge is a threefold level that lies clear of the other bands, so no split-off energy is given.", "The remaining notes are on the crystal's structure and ground state.", "Learned potentials relaxed some other structures of this formula and put them higher, and DFT didn't calculate them, so one may still be lower."]}, "run_times": {"this_property": ["r²SCAN+SOC single point with band energies (8 atoms, 98 k-points, with a search for the band edges over many further k-points): 8 s on 16 vCPUs (AMD EPYC)."]}}